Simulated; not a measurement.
{"formula": "La8CoPd2", "space_group": "C2/m", "property": "magnetic moments under pressure", "method": {"name": "r²SCAN, from cells of slightly less and more volume with the shape and atoms relaxed, at 0 K", "program": "dft", "known_error": "In our tests of r²SCAN on three strongly magnetic metals, the net moment's fall with pressure was within 12% of the measured one in two of them, but three times too small in YFe₂, and in 29 crystals whose d ln m/d ln V was 1 or more, another meta-GGA found no magnetic order in half, and typically differed by a factor of two in the rest."}, "notes": ["The remaining notes are on the crystal's structure and ground state.", "r²SCAN puts the magnetic metals Cr, Fe and Co too low in energy beside many of their compounds, so one that has been made can seem unstable, most of all where that element is among its competing phases.", "r²SCAN can give a metal moments that are too large, or that the real one lacks, and can choose the wrong order."], "values": {"log_moment_slope_with_log_volume": 1.62, "hydrostatic_bulk_modulus_GPa": 29.4}, "structure": {"cell": {"a": 19.218, "b": 3.957, "c": 9.271, "beta": 94.43}, "sites": [["La", "4i", 0.0939, 0, 0.5377], ["La", "4i", 0.1566, 0, 0.9813], ["La", "4i", 0.2801, 0, 0.6633], ["La", "4i", 0.4904, 0, 0.8089], ["Co", "2a", 0, 0, 0], ["Pd", "4i", 0.3298, 0, 0.2622]], "relaxed_in": "r²SCAN", "starting_structure": "a calculated one from the Alexandria database"}, "ground_state": {"method": "r²SCAN", "program": "dft", "energy_above_hull_meV_per_atom": 42, "magnetic_order": "ferromagnetic", "kind_of_order_is_decided_in_this_method": false}, "notes_on_the_results": {"notes": ["With 2% less and more volume (steps of 0.02 in ln V), and the shape and atoms relaxed, in the same magnetic order, the pressure changes by +0.60 and −0.57 GPa, which is a bulk modulus of 29.4 GPa. Each 1% of volume changes a by 0.39%, b by 0.23% and c by 0.38%, and the angles too.", "The integral of the spin density's size, which is 0.38 μB per atom, changes by −3.89% when squeezed and by +2.61% when stretched, so d ln m/d ln V is 1.62. The net moment changes by −0.011 and +0.011 μB per formula unit."]}, "run_times": {"this_property": ["r²SCAN relaxation in a fixed cell, 7 runs (11 atoms, 270 k-points, spin-polarised): from 61 s (1 step) to 5.0 min (5 steps) on 16 vCPUs, summing to 22 min."]}}